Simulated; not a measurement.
{"formula": "Y2Pd4ZnAl3", "space_group": "P-4m2", "property": "relaxed structure and formation energy", "method": {"name": "r²SCAN", "program": "dft", "known_error": "On alloys and other crystals with few anions or none in our tests, it missed measured formation enthalpies by 0.05 eV per atom and volumes by 1.5% on average. Its competing phases and elements may have used any of our builds. Put on one zero, their energies agreed within 0.13 meV per atom in nine of ten, but about one magnetic run in fifty ended in another state."}, "notes": ["A learned potential took the relaxation's first steps, and DFT finished it. No distortion of lower symmetry was looked for, except any that an order of spins or orbitals brings, so the crystal may be unstable against one.", "The hull is built from a list of measured and predicted phases of these elements, in the same method. Most of those were relaxed by a learned potential and then loosely by DFT, which in a few left the potential's cell as it was.", "In our tests the cohesive energies of 22 transition metals missed by 0.4 eV per atom on average, and a compound carries its elements' errors in proportion.", "The states at the Fermi level are averaged over about 0.1 eV.", "A label such as Pd1 counts that element's sites, in the structure's order.", "Our list of phases has no other structure of this formula, so none was compared."], "structure": {"cell": {"a": 4.212, "c": 10.334}, "sites": [["Y", "2g", 0, 0.5, 0.25], ["Pd", "1a", 0, 0, 0], ["Pd", "1b", 0.5, 0.5, 0], ["Pd", "2g", 0, 0.5, 0.6371], ["Zn", "1c", 0.5, 0.5, 0.5], ["Al", "1d", 0, 0, 0.5], ["Al", "2g", 0, 0.5, 0.8737]], "relaxed_in": "r²SCAN", "before_relaxation": {"source": "a calculated one from the Alexandria database", "space_group": "P-4m2", "cell": {"a": 4.264, "c": 10.284}, "sites": [["Y", "2g", 0, 0.5, 0.248], ["Pd", "1a", 0, 0, 0], ["Pd", "1b", 0.5, 0.5, 0], ["Pd", "2g", 0, 0.5, 0.6366], ["Zn", "1c", 0.5, 0.5, 0.5], ["Al", "1d", 0, 0, 0.5], ["Al", "2g", 0, 0.5, 0.8742]]}}, "values": {"formation_energy_eV_per_atom": -0.832, "energy_above_hull_meV_per_atom": 54, "cohesive_energy_eV_per_atom": 4.52, "band_gap_eV": 0.0, "states_at_fermi_level_per_eV_per_atom": 0.64, "unenhanced_sommerfeld_coefficient_mJ_per_K2_per_mol_of_atoms": 1.5, "density_g_per_cm3": 6.79, "volume_Å3_per_atom": 18.33, "magnetic_order": "none", "dimensions_of_bonding": 3, "is_polar": false, "nearest_neighbours_Å": {"Pd–Al": 2.45, "Pd–Zn": 2.54, "Y–Pd": 3.2}, "neighbours": {"Y": "8 Pd (4 at 3.20 and 4 at 3.33 Å), 6 Al (4 at 3.24 and 2 at 3.33 Å) and 2 Zn at 3.33 Å", "Pd1 and Pd2": "4 Al at 2.48 Å, 4 Pd at 2.98 Å and 4 Y at 3.33 Å [distorted cuboctahedron]", "Pd3": "3 Al (1 at 2.45 and 2 at 2.54 Å), 2 Zn at 2.54 Å and 4 Y at 3.20 Å", "Zn": "4 Pd at 2.54 Å, 4 Al at 2.98 Å and 4 Y at 3.33 Å [distorted cuboctahedron]", "Al1": "4 Pd at 2.54 Å, 4 Zn at 2.98 Å and 4 Y at 3.33 Å [distorted cuboctahedron]", "Al2": "5 Pd (1 at 2.45 and 4 at 2.48 Å) and 4 Y at 3.24 Å"}, "shortest_distances_of_other_pairs_Å": {"Al–Al": 3.96}, "lowest_mixture_of_other_formulas": [{"formula": "YPd3Al2", "space_group": "P6_3/mmc", "share_of_atoms": 0.4, "formation_energy_eV_per_atom": -0.964, "structure_is_from": "OQMD"}, {"formula": "YPd2Al3", "space_group": "P6/mmm", "share_of_atoms": 0.333, "formation_energy_eV_per_atom": -0.902, "structure_is_by_analogy": true}, {"formula": "YPdZn", "space_group": "Pnma", "share_of_atoms": 0.2, "formation_energy_eV_per_atom": -0.771, "structure_is_from": "the Materials Project"}, {"formula": "YPd2Zn3", "space_group": "P6/mmm", "share_of_atoms": 0.067, "formation_energy_eV_per_atom": -0.668, "structure_is_by_analogy": true}], "energy_above_that_mixture_meV_per_atom": 54}, "notes_on_the_results": {"notes": ["The formation energy is relative to hcp Y (ferromagnetic in r²SCAN, unlike the real metal; the moments lower that metal by about 40 meV per Y atom), fcc Pd (ferromagnetic in r²SCAN, unlike the real metal; the moments lower that metal by about 10 meV per Pd atom), hcp Zn and fcc Al.", "No lower state came from starting with parallel or opposed spins."]}, "run_times": {"relaxation_and_ground_state": ["The learned potential PET-MAD, first guess at the structure, which DFT may not use (10 atoms): 12 s on 4 vCPUs (AMD EPYC).", "r²SCAN single point, 8 runs (10 atoms): from 10 s (196 k-points, light settings) to 30 s (196 k-points, spin-polarised, light settings) on 4 vCPUs (AMD EPYC), summing to 2.5 min.", "r²SCAN single point, 4 runs (20 atoms, spin-polarised, light settings): from 14 s (98 k-points) to 24 s (108 k-points) on 16 vCPUs (AMD EPYC), summing to 77 s.", "r²SCAN relaxation (10 atoms, 196 k-points, 7 steps): 24 s on 4 vCPUs (AMD EPYC).", "r²SCAN single point with band energies (10 atoms, 256 k-points, bands at 126 k-points): 13 s on 16 vCPUs (AMD EPYC).", "Together these used 37 vCPU-minutes."]}}